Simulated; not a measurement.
{"material": "amorphous SiO₂/largely crystalline HfO₂ with an oxide layer of 75% Pa and 25% Nb", "family": "dipole layers between amorphous silica and largely crystalline hafnia", "design": {"dopant": "Nb", "codopant": "Pa", "share": 75}, "added_cations_1e14_per_cm2": {"Nb": 1.81, "Pa": 5.44}, "method": "Learned potentials made this structure. NEP89 quenched the two films, and PET-MAD relaxed them, and then, with every mass set to 25 u, melted the middle of the stack at 5000 K, held it at 3200 K for 4.5 ps, cooled it to 1400 K in 9 ps and then to 100 K, and relaxed it. r²SCAN at 500 eV (PAW, Γ point, dipole correction) then relaxed it for up to 12 steps, towards 0.12 eV/Å. Atoms tagged 0 stayed where the potentials put them, and those tagged 2 moved as one body. The undoped stacks' and crystalline oxides' values were calculated beforehand in the DFT code, with the same PAW files. A threshold shift is the vacuum step of a blank, which is the same stack with a layer of HfO₂, less this stack's.", "check_against_measurements": "This method missed its check: for six elements, differences between mean shifts were 0.32 V off, where 0.25 was allowed and predicting no change gives 0.44. That supports a large change's direction, and not its size. The other quantities are unchecked. No measured shift was compared for Nb. No measured shift was compared for Pa.", "limits": "There is no silicon channel, gate metal or fixed charge, and the layer was put at the interface by hand. The potentials have no explicit long-range electrostatics. PET-MAD's energies favour large dipoles more than r²SCAN's do, so it probably exaggerates differences between layers. The slab's free faces can set its gap. The melt's height is fixed by an assumed volume for each oxide, which the added thickness mostly repeats.", "note": "This is one small glass. Its step scatters from glass to glass by 0.6 to 1.2 V, depending on the layer, so only the mean of many is a prediction. A state's shares are as the DFT code divides it among the atoms, and another division would give other shares.", "zero_of_the_shifts": "The blank only adds HfO₂ to HfO₂, which should shift nothing, yet its vacuum step lies 0.26 ± 0.05 V from that of the stack with no layer, for an unknown cause. So the zero of these shifts is unsure by about that much, and those from the blank were mostly more negative than the measured ones. This layer's mean shift is negative from the blank and positive from the stack with no layer, so the calculation doesn't show which way it moves a threshold.", "threshold_shift_of_all_cells_V": {"mean": -0.155, "standard_error": 0.06, "cells": 128, "mean_from_the_stack_with_no_layer": 0.11}, "r2SCAN": {"vacuum_step_hafnia_less_silica_eV": -2.065, "slab_gap_eV": 2.778, "highest_filled_state_shares": {"O": 0.91, "Si": 0.0, "Hf": 0.01, "Nb": 0.01, "Pa": 0.07}, "lowest_empty_state_shares": {"O": 0.11, "Si": 0.0, "Hf": 0.02, "Nb": 0.0, "Pa": 0.87}, "threshold_shift_V": 0.65, "largest_force_left_eV_per_angstrom": 0.079, "dopants": {"Nb": {"effective_coordination_number": 4.58, "oxygen_bond_angstrom": 1.939, "share_of_its_oxygens_on_Si": 0.09, "share_of_its_oxygens_on_Hf": 0.64}, "Pa": {"effective_coordination_number": 5.86, "oxygen_bond_angstrom": 2.22, "share_of_its_oxygens_on_Si": 0.07, "share_of_its_oxygens_on_Hf": 0.69}}, "Si_O_Si_bridges": 46, "oxygens_on_one_Si": 4, "O_O_bonds": 0}, "structure_from_the_learned_potentials": {"cell_angstrom": [10.5, 10.5, 30.0], "elements": "O O O O O Si Si O Si Si Si O Si Si O O O Si O Si Si O O Si Si Si O O O O O Si O O O O O O O O Si O O O Si O O O O O O O O Si O O O Si Si O Si Si Si O Si O Si O O O O O Hf O O O Hf O Hf O O O O O O O Hf O O O Hf Hf O O O O Hf O O O O O O Hf Hf O Hf O Hf O O Hf O O Hf Hf O O Hf O Hf O Hf O Hf O Hf O O Hf O Hf O O Hf O O O O O O O Hf Hf O O O Nb O O O Nb O O Pa O Pa Pa O O O O O O Pa Pa O O O O Pa O", "tags": "1010110000001111001011010011000100110011101000010101110010110100101101102112222212121122122122212121111111122221112221122112111222121212212112111111111111111111111111111111", "positions_angstrom": [[10.474, 9.367, 12.311], [6.463, 9.793, 5.339], [8.516, 5.838, 12.25], [7.145, 3.904, 5.72], [6.858, 3.713, 11.96], [9.184, 0.97, 9.057], [5.062, 9.721, 6.177], [4.737, 3.018, 6.263], [2.286, 0.317, 6.256], [1.471, 7.931, 7.525], [6.609, 5.971, 8.612], [3.157, 4.156, 7.993], [1.895, 7.039, 10.416], [9.594, 6.297, 11.115], [1.287, 7.858, 9.144], [2.548, 9.77, 12.82], [5.326, 6.929, 8.237], [5.747, 4.28, 6.454], [3.033, 8.054, 10.989], [3.699, 2.698, 7.452], [9.251, 9.212, 11.28], [6.633, 1.045, 11.64], [3.79, 0.089, 5.62], [5.942, 2.393, 12.249], [8.681, 3.822, 6.288], [6.807, 9.943, 8.606], [9.521, 10.256, 10.074], [5.057, 9.433, 12.142], [4.597, 8.189, 6.067], [6.177, 4.528, 8.005], [0.676, 4.201, 8.632], [3.766, 1.866, 10.154], [8.748, 3.639, 7.907], [8.982, 10.395, 5.4], [9.132, 7.756, 10.577], [6.755, 5.812, 10.214], [1.889, 9.407, 6.968], [8.011, 6.479, 7.891], [9.633, 2.332, 9.84], [7.573, 0.886, 8.826], [2.169, 4.216, 9.258], [4.516, 2.015, 8.671], [1.021, 8.246, 14.442], [9.978, 0.842, 7.616], [9.97, 1.032, 6.0], [5.452, 10.163, 7.716], [8.366, 7.775, 5.577], [4.592, 2.542, 11.362], [2.732, 6.909, 7.273], [6.589, 10.497, 15.915], [0.962, 0.732, 5.392], [3.458, 0.284, 10.515], [8.188, 7.462, 14.935], [3.522, 9.505, 11.569], [9.45, 2.54, 5.64], [2.49, 1.681, 7.13], [5.954, 6.073, 12.717], [7.912, 9.303, 5.918], [6.482, 9.939, 11.551], [6.47, 9.321, 10.025], [9.066, 6.73, 6.632], [7.016, 5.33, 11.763], [4.341, 6.862, 6.928], [4.889, 5.607, 6.023], [1.078, 9.538, 13.47], [9.337, 5.275, 5.95], [9.721, 3.801, 9.163], [0.677, 6.577, 11.432], [0.046, 7.358, 6.962], [2.533, 5.59, 10.034], [9.383, 5.056, 10.096], [7.828, 9.237, 7.552], [9.44, 9.503, 23.121], [4.066, 0.809, 19.044], [9.243, 5.767, 16.911], [0.053, 0.753, 22.842], [6.771, 7.752, 24.212], [5.62, 2.503, 24.651], [4.181, 2.501, 23.132], [2.812, 9.494, 24.594], [9.286, 9.523, 21.033], [0.368, 6.003, 24.657], [4.009, 5.837, 16.784], [5.621, 6.006, 24.651], [0.908, 0.276, 14.474], [9.268, 2.482, 20.97], [6.772, 4.253, 24.217], [2.811, 5.997, 24.605], [1.41, 9.838, 19.948], [0.053, 4.251, 22.845], [9.437, 2.503, 23.124], [10.117, 7.086, 15.363], [2.775, 0.751, 22.646], [5.3, 4.251, 22.836], [2.812, 2.493, 24.61], [3.387, 2.472, 16.171], [9.439, 6.003, 23.12], [3.945, 2.483, 21.048], [0.368, 2.5, 24.661], [0.571, 5.456, 14.578], [9.724, 8.792, 16.546], [6.753, 9.572, 20.904], [8.249, 8.729, 18.61], [5.455, 2.458, 19.025], [0.284, 5.769, 18.319], [5.438, 8.016, 15.226], [10.349, 9.524, 18.276], [5.302, 7.749, 22.826], [4.183, 5.999, 23.131], [2.778, 7.739, 22.646], [8.059, 2.506, 24.589], [8.066, 7.957, 20.482], [9.432, 0.763, 18.958], [1.269, 6.672, 16.749], [1.52, 7.748, 24.231], [1.518, 4.248, 24.237], [8.028, 4.253, 22.632], [5.258, 8.611, 17.796], [5.208, 1.455, 15.62], [8.028, 0.757, 22.632], [6.769, 0.753, 24.215], [1.154, 4.066, 17.596], [2.666, 0.833, 20.491], [8.059, 9.503, 24.582], [2.822, 4.19, 20.512], [1.533, 2.484, 19.969], [8.012, 0.722, 20.47], [2.776, 4.24, 22.653], [0.369, 9.5, 24.658], [4.185, 9.499, 23.123], [3.178, 7.546, 18.781], [1.52, 0.749, 24.233], [1.195, 2.768, 14.947], [0.056, 7.753, 22.837], [8.123, 4.142, 20.526], [5.62, 9.503, 24.645], [8.06, 6.007, 24.584], [5.93, 2.629, 17.1], [8.03, 7.751, 22.63], [3.844, 9.481, 20.955], [6.779, 2.541, 20.568], [5.298, 0.753, 22.83], [10.434, 2.526, 18.569], [5.334, 9.655, 19.487], [3.252, 6.954, 14.639], [8.82, 6.071, 20.962], [7.881, 9.4, 12.159], [7.816, 4.406, 16.994], [6.178, 7.246, 19.97], [2.419, 2.817, 10.077], [0.887, 1.17, 17.364], [1.91, 1.261, 15.787], [6.578, 0.652, 18.96], [3.944, 4.475, 14.355], [2.16, 4.597, 15.55], [5.632, 2.135, 13.818], [3.034, 8.277, 16.118], [2.078, 7.744, 20.443], [9.571, 4.312, 19.152], [1.386, 5.594, 20.089], [6.873, 4.44, 18.834], [8.911, 2.95, 17.107], [3.585, 0.059, 15.545], [6.633, 6.391, 17.078], [5.05, 6.234, 18.569], [5.369, 5.946, 14.756], [3.799, 5.989, 20.976], [0.186, 7.683, 19.175], [7.065, 4.478, 15.339], [4.134, 4.114, 19.01], [7.209, 8.587, 16.452], [1.781, 9.303, 17.248]]}, "structure_after_r2SCAN": {"cell_angstrom": [10.5, 10.5, 30.0], "elements": "O O O O O Si Si O Si Si Si O Si Si O O O Si O Si Si O O Si Si Si O O O O O Si O O O O O O O O Si O O O Si O O O O O O O O Si O O O Si Si O Si Si Si O Si O Si O O O O O Hf O O O Hf O Hf O O O O O O O Hf O O O Hf Hf O O O O Hf O O O O O O Hf Hf O Hf O Hf O O Hf O O Hf Hf O O Hf O Hf O Hf O Hf O Hf O O Hf O Hf O O Hf O O O O O O O Hf Hf O O O Nb O O O Nb O O Pa O Pa Pa O O O O O O Pa Pa O O O O Pa O", "tags": "1010110000001111001011010011000100110011101000010101110010110100101101102112222212121122122122212121111111122221112221122112111222121212212112111111111111111111111111111111", "positions_angstrom": [[10.414, 9.494, 12.384], [6.463, 9.793, 5.339], [8.501, 5.879, 12.245], [7.145, 3.904, 5.72], [6.902, 3.723, 11.852], [9.181, 0.986, 9.054], [5.062, 9.721, 6.177], [4.737, 3.018, 6.263], [2.286, 0.317, 6.256], [1.471, 7.931, 7.525], [6.609, 5.971, 8.612], [3.157, 4.156, 7.993], [1.89, 7.052, 10.418], [9.592, 6.326, 11.116], [1.286, 7.868, 9.147], [2.523, 9.907, 12.726], [5.326, 6.929, 8.237], [5.747, 4.28, 6.454], [3.023, 8.07, 11.004], [3.699, 2.698, 7.452], [9.243, 9.265, 11.298], [6.619, 1.062, 11.59], [3.79, 0.089, 5.62], [5.962, 2.436, 12.161], [8.681, 3.822, 6.288], [6.807, 9.943, 8.606], [9.527, 10.28, 10.079], [5.034, 9.467, 12.117], [4.597, 8.189, 6.067], [6.177, 4.528, 8.005], [0.676, 4.201, 8.632], [3.755, 1.881, 10.132], [8.748, 3.639, 7.907], [8.982, 10.395, 5.4], [9.153, 7.801, 10.612], [6.762, 5.851, 10.211], [1.889, 9.407, 6.968], [8.011, 6.479, 7.891], [9.629, 2.348, 9.841], [7.57, 0.888, 8.833], [2.166, 4.223, 9.253], [4.516, 2.015, 8.671], [1.106, 8.52, 14.463], [9.978, 0.842, 7.616], [9.97, 1.032, 6.0], [5.452, 10.163, 7.716], [8.366, 7.775, 5.577], [4.581, 2.571, 11.332], [2.732, 6.909, 7.273], [6.572, 10.765, 15.852], [0.962, 0.732, 5.392], [3.469, 0.292, 10.446], [8.119, 7.736, 14.85], [3.511, 9.544, 11.517], [9.45, 2.54, 5.64], [2.49, 1.681, 7.13], [5.909, 6.024, 12.709], [7.912, 9.303, 5.918], [6.463, 9.958, 11.523], [6.464, 9.311, 10.018], [9.066, 6.73, 6.632], [7.015, 5.348, 11.746], [4.341, 6.862, 6.928], [4.889, 5.607, 6.023], [1.085, 9.791, 13.449], [9.337, 5.275, 5.95], [9.718, 3.817, 9.165], [0.676, 6.602, 11.447], [0.046, 7.358, 6.962], [2.519, 5.598, 10.036], [9.396, 5.084, 10.094], [7.828, 9.237, 7.552], [9.252, 9.918, 23.018], [3.949, 1.161, 19.01], [9.122, 6.172, 16.858], [-0.135, 1.168, 22.738], [6.584, 8.168, 24.109], [5.432, 2.918, 24.548], [3.993, 2.916, 23.028], [2.624, 9.91, 24.49], [9.115, 9.931, 20.939], [0.18, 6.419, 24.554], [3.868, 6.298, 16.809], [5.433, 6.422, 24.548], [0.987, 0.585, 14.394], [9.101, 2.87, 20.865], [6.584, 4.669, 24.114], [2.623, 6.413, 24.502], [1.302, 10.257, 19.788], [-0.134, 4.666, 22.741], [9.25, 2.918, 23.02], [10.08, 7.378, 15.28], [2.587, 1.167, 22.543], [5.113, 4.666, 22.732], [2.624, 2.909, 24.507], [3.521, 2.281, 16.553], [9.251, 6.418, 23.017], [3.79, 2.893, 20.959], [0.181, 2.916, 24.558], [0.422, 5.702, 14.529], [9.6, 9.172, 16.4], [6.582, 9.965, 20.772], [8.19, 9.025, 18.502], [5.326, 2.795, 18.846], [0.161, 6.141, 18.233], [5.274, 8.247, 15.131], [10.325, 9.972, 18.092], [5.114, 8.164, 22.722], [3.995, 6.414, 23.027], [2.59, 8.154, 22.542], [7.871, 2.922, 24.486], [7.931, 8.353, 20.387], [9.278, 1.128, 18.857], [1.202, 6.97, 16.644], [1.332, 8.164, 24.127], [1.331, 4.663, 24.134], [7.84, 4.668, 22.529], [5.301, 8.92, 17.646], [5.258, 1.717, 15.564], [7.84, 1.172, 22.529], [6.581, 1.169, 24.111], [1.084, 4.438, 17.567], [2.532, 1.243, 20.409], [7.872, 9.919, 24.478], [2.682, 4.574, 20.397], [1.407, 2.892, 19.905], [7.841, 1.11, 20.339], [2.588, 4.656, 22.55], [0.182, 9.916, 24.555], [3.997, 9.915, 23.02], [3.246, 8.116, 18.745], [1.333, 1.164, 24.129], [1.479, 3.001, 15.126], [-0.132, 8.169, 22.733], [7.991, 4.539, 20.415], [5.433, 9.918, 24.541], [7.872, 6.422, 24.481], [6.044, 3.062, 16.979], [7.842, 8.166, 22.526], [3.673, 9.864, 20.879], [6.63, 2.924, 20.378], [5.111, 1.168, 22.726], [10.321, 2.884, 18.496], [5.17, 9.971, 19.359], [3.174, 6.912, 14.555], [8.706, 6.478, 20.853], [7.855, 9.431, 12.15], [7.707, 4.693, 16.871], [6.066, 7.635, 19.889], [2.409, 2.826, 10.075], [0.748, 1.445, 17.372], [1.996, 1.338, 15.895], [6.416, 0.979, 18.804], [4.053, 4.481, 14.813], [2.063, 4.977, 15.528], [5.65, 2.267, 13.739], [3.123, 8.576, 15.919], [2.011, 8.177, 20.323], [9.462, 4.686, 19.076], [1.298, 6.038, 19.981], [6.754, 4.889, 18.75], [8.909, 3.325, 16.982], [3.644, 0.158, 15.316], [6.471, 6.614, 16.871], [4.992, 6.546, 18.527], [5.315, 6.132, 14.736], [3.674, 6.397, 20.837], [0.237, 8.112, 18.963], [7.121, 4.762, 15.163], [4.033, 4.486, 18.915], [7.225, 8.846, 16.371], [1.768, 9.784, 16.916]]}, "run_times": ["melt and quench of 2 cells with the learned potential PET-MAD, 64 runs (172 atoms): 2,257 to 5,533 s each on 4 vCPUs (AMD EPYC, Intel Xeon).", "r²SCAN relaxation, 128 runs (172 atoms): 308 to 2,374 s each on 16 vCPUs (AMD EPYC, Intel Xeon).", "HSE06 single point, 4 runs (172 atoms): 555 to 691 s each on 16 vCPUs (AMD EPYC)."]}